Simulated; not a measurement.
{"formula": "AgNbO3", "space_group": "R3c", "property": "refractive index and optical absorption", "method": {"name": "r²SCAN by independent particles, moved to HSE06's gap, without excitons, local fields, phonons or spin–orbit coupling", "program": "dft", "known_error": "In our tests on 54 crystals with direct gaps over 1.2 eV, it missed the refractive index measured below the gap by 3% on average, while Abbe numbers were about a quarter too high, and absorption near the edge was often only half the measured."}, "notes": ["The onsets share the error of HSE06's gap. In our tests on 25 oxides of early transition metals to which it gave 2 to 4 eV, HSE06 missed the measured gap, mostly an edge of absorption, by 0.4 eV on average, and was usually too wide.", "Coordinates of k are in the reciprocal axes of the conventional cell.", "The remaining notes are on the crystal's structure and ground state.", "r²SCAN puts Cu's and Ag's filled d levels too high, so such a compound's gap is typically 0.8 to 1.5 eV too narrow, and can close."], "caution": "Some of these results are doubtful; see the notes after them.", "structure": {"cell": {"a": 5.537, "c": 13.865}, "sites": [["Ag", "6a", 0, 0, 0], ["Nb", "6a", 0, 0, 0.2445], ["O", "18b", 0.001, 0.437, 0.0098]], "relaxed_in": "r²SCAN", "starting_structure": "a calculated one from the Alexandria database"}, "values": {"refractive_index_at_long_wavelengths": 2.35, "electronic_permittivity": 5.53, "refractive_index_at_589_nm": 2.45, "refractive_index_at_589_nm_by_polarisation": {"across c": 2.5, "along c": 2.37}, "birefringence_at_long_wavelengths": 0.111, "birefringence_at_589_nm": 0.129, "abbe_number": 17, "onset_of_direct_absorption_at_1_per_μm_eV": 3.56, "onset_above_band_gap_eV": 0.08, "onset_of_direct_absorption_at_10_per_μm_eV": 3.81, "direct_absorption_at_589_nm_per_μm": 0, "efficiency_of_an_ideal_solar_cell_0.5_μm_thick_by_direct_absorption_percent": 1.0}, "ground_state": {"method": "r²SCAN", "program": "dft", "energy_above_hull_meV_per_atom": 15, "magnetic_order": "none"}, "notes_on_the_results": {"notes": ["Every transition is moved up by 1.06 eV, which makes the least direct gap 3.56 eV, as in HSE06. The band gap in HSE06 is 3.49 eV, and without phonons nothing is absorbed between the two.", "The transition across r²SCAN's least direct gap, at the zone-boundary point k = (0, 0.5, 1), is weak: its Kane energy 2|p|²/m is 0.21 eV, as a mean over polarisations (0.32 across c and 0.00 along c). No transition at that point up to 3.0 eV higher has a mean Kane energy of 1 eV.", "The polarisations' onsets lie close together: their spread, from where one reaches 1 per μm to where all do, is 0.01 eV.", "Up to 11 eV, the mean ε₂, smoothed by 0.1 eV, has peaks of 6.9 at 5.7 eV, 6.9 at 7.2 eV and 4.2 at 9.2 eV.", "Spin–orbit coupling, which is left out, narrows the band gap by 0.09 eV, and may move the onsets by as much.", "The remaining notes are on the crystal's structure and ground state.", "The crystal lies 15 meV per atom above another structure of this formula, one built by analogy in space group C2/m."]}, "run_times": {"this_property": ["HSE06 single point with band energies (10 atoms, 4×4×4 k-mesh, bands at 1 k-point): 21 s on 16 vCPUs (Intel Xeon).", "r²SCAN single point with independent-particle optics (10 atoms, 5×5×5 k-mesh, 89 bands, k·p interpolation between the k-points): 38 s on 4 vCPUs (Intel Xeon).", "r²SCAN single point with independent-particle optics (10 atoms, 5×5×5 k-mesh, 1 k-point for the optics, 26 empty bands): 14 s on 4 vCPUs (Intel Xeon).", "Together these used 9.1 vCPU-minutes."]}}